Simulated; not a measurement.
{"formula": "Mg2Cu2SbAs", "space_group": "Pm", "property": "orbital make-up of the electronic states", "method": {"name": "r²SCAN, with Löwdin's projections of the states", "program": "our DFT code", "known_error": "In our tests on 61 crystals, our DFT code and VASP agreed within 0.05 eV on a centre and 1 point on a share nine times in ten, but another choice of orbitals often changes a share by 10 to 60% of itself, and typically moves a centre by 0.1 eV, or by 0.3 for an early metal's d and 0.7 for a metal's p."}, "notes": ["Our DFT code projects the states on free atoms' orbitals, made orthogonal by Löwdin's method, and our own script averages over energy, so counts and shares are approximate.", "A shell's centre is the mean energy of the middle 80% of its filled states, over all its element's atoms, and its marks are the means around their 10% and 90% points. Its count includes its share of the bonds, so a formally empty shell has one too.", "Energies are from the Fermi level, and states are counted down to −12 eV, or −17 for Sb 5s, Sb 5p, As 4s and As 4p. A shell may have gaps between its marks, so its centre is a mean and needn't be a level. Weight in a distant band can pull a mark far out, and the centre too.", "Densities of states are of both spins, and are converged to about 5%, except beside narrow peaks and in dips. Those at the Fermi level are averaged over about 0.1 eV, so beside a steep edge they take in its tail.", "The rest of the states lies in shells that aren't named, such as most elements' outer s, or in no orbital, as between the atoms. Most metals' empty p shells aren't projected on, so their neighbours' counts and shares take in part of that weight.", "These states are calculated without spin–orbit coupling, which would split Sb 5p."], "structure": {"cell": {"a": 10.445, "b": 4.276, "c": 10.448, "beta": 109.52}, "sites": [["Mg", "1a", 0, 0, 0], ["Mg", "1a", 0.2394, 0, 0.74], ["Mg", "1a", 0.485, 0, 0.4894], ["Mg", "1a", 0.7315, 0, 0.2488], ["Mg", "1b", 0.1212, 0.5, 0.3703], ["Mg", "1b", 0.3635, 0.5, 0.1231], ["Mg", "1b", 0.6056, 0.5, 0.8607], ["Mg", "1b", 0.8666, 0.5, 0.626], ["Cu", "1a", 0.2421, 0, 0.492], ["Cu", "1a", 0.4846, 0, 0.2462], ["Cu", "1a", 0.7389, 0, 0.994], ["Cu", "1a", 0.9962, 0, 0.7535], ["Cu", "1b", 0.1206, 0.5, 0.1225], ["Cu", "1b", 0.3547, 0.5, 0.8636], ["Cu", "1b", 0.6072, 0.5, 0.6096], ["Cu", "1b", 0.858, 0.5, 0.372], ["Sb", "1a", 0.4845, 0, 0.9919], ["Sb", "1a", 0.7371, 0, 0.7414], ["Sb", "1a", 0.9892, 0, 0.4969], ["Sb", "1b", 0.8651, 0.5, 0.1211], ["As", "1a", 0.2425, 0, 0.2464], ["As", "1b", 0.1163, 0.5, 0.874], ["As", "1b", 0.3617, 0.5, 0.6148], ["As", "1b", 0.6089, 0.5, 0.3678]], "relaxed_in": "r²SCAN", "starting_structure": "a calculated one from the Open Quantum Materials Database"}, "values": {"filled_shells": {"Cu 3d": {"electrons_per_atom": 9.8, "centre_eV": -4.07, "lower_mark_eV": -4.8, "upper_mark_eV": -3.0}, "Sb 5s": {"electrons_per_atom": 1.7, "centre_eV": -10.37, "lower_mark_eV": -11.4, "upper_mark_eV": -5.1}, "Sb 5p": {"electrons_per_atom": 4.5, "centre_eV": -3.79, "lower_mark_eV": -6.4, "upper_mark_eV": -1.3}, "As 4s": {"electrons_per_atom": 1.8, "centre_eV": -11.69, "lower_mark_eV": -12.5, "upper_mark_eV": -6.8}, "As 4p": {"electrons_per_atom": 4.5, "centre_eV": -3.82, "lower_mark_eV": -6.3, "upper_mark_eV": -1.4}}, "states_at_the_fermi_level_per_eV_per_atom": 0.067, "mean_states_per_eV_per_atom_in_ranges_from_the_fermi_level": {"−1.5 to 0 eV": 0.18, "−0.3 to 0 eV": 0.07, "0 to 0.3 eV": 0.059, "0 to 1.5 eV": 0.21}, "shares_at_the_fermi_level_percent": {"Sb 5p": 22, "As 4p": 19, "Cu 3d": 15, "As 4s": 3, "Sb 5s": 2, "the rest": 39}, "states_at_the_fermi_level_per_eV_per_atom_of_its_element": {"Cu 3d": 0.031, "Sb 5s": 0.008, "Sb 5p": 0.087, "As 4s": 0.011, "As 4p": 0.077}}, "ground_state": {"method": "r²SCAN", "program": "our DFT code", "energy_above_hull_meV_per_atom": 65, "magnetic_order": "none"}, "notes_on_the_results": {"notes": ["Within 1.5 eV of the Fermi level the density of states, per eV and atom and averaged over about 0.1 eV, is highest (0.45) at the upper end of that range. Within 1.5 eV of the Fermi level it is lowest (0.052) at +0.05 eV."]}, "run_times": {"this_property": ["Our DFT code, r²SCAN single point with density of states (24 atoms, 128 k-points, 735-point k-mesh for the density of states): 8.6 min on 16 vCPUs (Intel Xeon)."]}}